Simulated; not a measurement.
{"formula": "Pt2Cu2Ge", "space_group": "R-3m", "property": "orbital make-up of the electronic states", "method": {"name": "r²SCAN, with Löwdin's projections of the states", "program": "our DFT code", "known_error": "In our tests on 61 crystals, our DFT code and VASP agreed within 0.05 eV on a centre and 1 point on a share nine times in ten, but another choice of orbitals often changes a share by 10 to 60% of itself, and typically moves a centre by 0.1 eV, or by 0.3 for an early metal's d and 0.7 for a metal's p."}, "notes": ["Our DFT code projects the states on free atoms' orbitals, made orthogonal by Löwdin's method, and our own script averages over energy, so counts and shares are approximate.", "A shell's centre is the mean energy of the middle 80% of its filled states, over all its element's atoms, and its marks are the means around their 10% and 90% points. Its count includes its share of the bonds, so a formally empty shell has one too.", "Energies are from the Fermi level, and states are counted down to −12 eV, or −17 for Ge 4s and Ge 4p. A shell may have gaps between its marks, so its centre is a mean and needn't be a level. Weight in a distant band can pull a mark far out, and the centre too.", "Densities of states are of both spins, and are converged to about 5%, except beside narrow peaks and in dips. Those at the Fermi level are averaged over about 0.1 eV, so beside a steep edge they take in its tail.", "The rest of the states lies in shells that aren't named, such as most elements' outer s, or in no orbital, as between the atoms. Most metals' empty p shells aren't projected on, so their neighbours' counts and shares take in part of that weight.", "These states are calculated without spin–orbit coupling, which would split Pt 5d."], "values": {"filled_shells": {"Pt 5d": {"electrons_per_atom": 9.1, "centre_eV": -3.75, "lower_mark_eV": -6.1, "upper_mark_eV": -1.4}, "Cu 3d": {"electrons_per_atom": 9.8, "centre_eV": -2.87, "lower_mark_eV": -4.6, "upper_mark_eV": -1.6}, "Ge 4s": {"electrons_per_atom": 1.5, "centre_eV": -9.73, "lower_mark_eV": -11.8, "upper_mark_eV": -1.8}, "Ge 4p": {"electrons_per_atom": 2.9, "centre_eV": -5.34, "lower_mark_eV": -7.7, "upper_mark_eV": -1.4}}, "states_at_the_fermi_level_per_eV_per_atom": 0.19, "mean_states_per_eV_per_atom_in_ranges_from_the_fermi_level": {"−1.5 to 0 eV": 0.61, "−0.3 to 0 eV": 0.2, "0 to 0.3 eV": 0.19, "0 to 1.5 eV": 0.31}, "shares_at_the_fermi_level_percent": {"Pt 5d": 35, "Ge 4p": 24, "Cu 3d": 16, "Ge 4s": 4, "the rest": 21}, "states_at_the_fermi_level_per_eV_per_atom_of_its_element": {"Pt 5d": 0.17, "Cu 3d": 0.08, "Ge 4s": 0.037, "Ge 4p": 0.23}}, "structure": {"cell": {"a": 4.132, "c": 13.924}, "sites": [["Pt", "6c", 0, 0, 0.3968], ["Cu", "6c", 0, 0, 0.1818], ["Ge", "3a", 0, 0, 0]], "relaxed_in": "r²SCAN", "starting_structure": "a calculated one from the Alexandria database"}, "ground_state": {"method": "r²SCAN", "program": "our DFT code", "energy_above_hull_meV_per_atom": 51, "magnetic_order": "none"}, "notes_on_the_results": {"notes": ["Within 1.5 eV of the Fermi level the density of states, per eV and atom and averaged over about 0.1 eV, is highest (1.70) at −1.40 eV. Within 1.5 eV of the Fermi level it is lowest (0.19) at +0.25 eV."]}, "run_times": {"this_property": ["Our DFT code, r²SCAN single point with density of states (5 atoms, 10×10×10 k-mesh, 19×19×19 k-mesh for the density of states): 15 s on 16 vCPUs (AMD EPYC)."]}}